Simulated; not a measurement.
{"formula": "C12H11ClFeO", "space_group": "P2_1", "property": "orbital make-up of the electronic states", "method": {"name": "r²SCAN+rVV10, with Löwdin's projections of the states", "program": "our DFT code", "known_error": "In our tests on 61 crystals, our DFT code and VASP agreed within 0.05 eV on a centre and 1 point on a share nine times in ten, but another choice of orbitals often changes a share by 10 to 60% of itself, and typically moves a centre by 0.1 eV, or by 0.3 for an early metal's d and 0.7 for a metal's p."}, "notes": ["Our DFT code projects the states on free atoms' orbitals, made orthogonal by Löwdin's method, and our own script averages over energy, so counts and shares are approximate.", "A shell's centre is the mean energy of the middle 80% of its filled states, over all its element's atoms, and its marks are the means around their 10% and 90% points. Its count includes its share of the bonds, so a formally empty shell has one too.", "What a shell has below the lowest energy that is counted, as in the 2s bands of N, O and F, is left out, so its count can be short.", "Energies are from the valence-band top, and states are counted down to −12 eV. A shell may have gaps between its marks, so its centre is a mean and needn't be a level. Weight in a distant band can pull a mark far out, and the centre too.", "The shares of the highest filled and the lowest empty state are means over any states that are degenerate with them. Those within 0.3 eV can differ, since a flatter band nearby can outweigh that state.", "The rest of the states lies in shells that aren't named, such as most elements' outer s, or in no orbital, as between the atoms. Most metals' empty p shells aren't projected on, so their neighbours' counts and shares take in part of that weight.", "The remaining notes are on the crystal's structure and ground state.", "In a crystal of molecules, the gap in r²SCAN+rVV10 was typically 35 to 45% narrower than by G₀W₀ in our tests."], "structure": {"cell": {"a": 7.292, "b": 9.513, "c": 7.429, "beta": 99.42}, "sites": [["Fe", "2a", 0.2006, 0.0004, 0.1635], ["H", "2a", 0.0484, 0.2133, 0.3554], ["H", "2a", 0.1039, 0.3325, 0.9612], ["H", "2a", 0.1273, 0.7585, 0.3488], ["H", "2a", 0.1529, 0.6132, 0.9546], ["H", "2a", 0.2202, 0.9925, 0.5422], ["H", "2a", 0.1866, 0.1217, 0.8173], ["H", "2a", 0.2417, 0.3863, 0.5853], ["H", "2a", 0.2537, 0.8447, 0.8529], ["H", "2a", 0.3794, 0.2528, 0.1145], ["H", "2a", 0.4506, 0.3644, 0.4945], ["H", "2a", 0.4783, 0.8004, 0.1728], ["C", "2a", 0.0353, 0.104, 0.3158], ["C", "2a", 0.0471, 0.402, 0.8512], ["C", "2a", 0.0714, 0.5511, 0.8488], ["C", "2a", 0.0741, 0.8624, 0.3121], ["C", "2a", 0.1247, 0.9874, 0.4147], ["C", "2a", 0.2786, 0.0726, 0.9283], ["C", "2a", 0.3126, 0.9251, 0.948], ["C", "2a", 0.3406, 0.4386, 0.5119], ["C", "2a", 0.3779, 0.1419, 0.084], ["C", "2a", 0.4179, 0.5666, 0.6191], ["C", "2a", 0.4323, 0.9017, 0.1168], ["C", "2a", 0.4761, 0.0367, 0.2008], ["O", "2a", 0.3917, 0.6863, 0.5608], ["Cl", "2a", 0.2201, 0.4824, 0.2912]], "relaxed_in": "r²SCAN+rVV10", "starting_structure": "a measured one from the Crystallography Open Database"}, "values": {"filled_shells": {"Fe 3d": {"electrons_per_atom": 6.7, "centre_eV": -0.59, "lower_mark_eV": -3.6, "upper_mark_eV": 0.0}, "H 1s": {"electrons_per_atom": 0.7, "centre_eV": -6.83, "lower_mark_eV": -9.5, "upper_mark_eV": -4.4}, "C 2p": {"electrons_per_atom": 2.8, "centre_eV": -5.35, "lower_mark_eV": -9.2, "upper_mark_eV": -1.9}, "O 2p": {"electrons_per_atom": 4.6, "centre_eV": -4.12, "lower_mark_eV": -7.5, "upper_mark_eV": -1.5}, "Cl 3p": {"electrons_per_atom": 5.1, "centre_eV": -3.5, "lower_mark_eV": -6.6, "upper_mark_eV": -2.4}}, "shares_within_0.3_eV_of_the_valence_band_top_percent": {"Fe 3d": 80, "C 2p": 18, "O 2p": 1, "the rest": 1}, "shares_within_0.3_eV_of_the_conduction_band_bottom_percent": {"C 2p": 48, "Fe 3d": 26, "O 2p": 18, "H 1s": 4, "the rest": 3}, "shares_of_the_highest_filled_state_percent": {"Fe 3d": 83, "C 2p": 16, "the rest": 1}, "shares_of_the_lowest_empty_state_percent": {"C 2p": 46, "Fe 3d": 29, "O 2p": 17, "H 1s": 4, "the rest": 4}}, "ground_state": {"method": "r²SCAN+rVV10", "program": "our DFT code", "energy_above_hull_meV_per_atom": 239, "magnetic_order": "none"}, "run_times": {"this_property": ["Our DFT code, r²SCAN+rVV10 single point with density of states (52 atoms, 48 k-points, 384-point k-mesh for the density of states): 4.2 min on 16 vCPUs (Intel Xeon)."]}}